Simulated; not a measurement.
{"formula": "AgCd2AlO4", "space_group": "I-42m", "property": "point defect", "of": {"defect": "Al vacancy"}, "method": {"name": "HSE06 supercell at one k-point, with the atoms held where r²SCAN left them after a search in PBEsol, and corrected for its size", "program": "VASP 6.6.1, with our DFT code for the band gap and the permittivities, and pydefect 0.10.1 for the correction"}, "notes": ["Charges from +3 to −3 were calculated, in a supercell of 64 atoms whose images lie 10.2 Å apart. There, at one mean-value k-point, away from Γ, VASP relaxed 51 defect structures with PBEsol, and then, with r²SCAN, the best at each charge that the defect held. A relaxation stops, often at its first step in the second functional, once it is predicted to gain under 4 meV more in the first or 8 meV in the second, and that gain is counted. One that runs out of steps may have up to 50 meV left. The size correction (after Kumagai and Oba) uses a static permittivity of 9.7 to 19.1 by axis.", "VASP then ran HSE06 on six of the defect's structures and on the perfect cell, with the atoms held. Those are the states that were stable in r²SCAN or might become so, and the hybrid hasn't tested any other charge. The valence-band top is the perfect cell's highest level, moved by r²SCAN's step from its k-point to the true top, and the gap of 1.4 eV is HSE06's by our DFT code.", "At a charge of −1 or above, the vacancy's holes can bond the anions around it in many ways. So further starting structures brought those anions together, or moved one towards the empty site. The most promising new structures, if any, were also relaxed in r²SCAN, and count where it finds them clearly lower. A still lower one isn't ruled out.", "Each charge's spin was chosen at a k-point that splits degenerate levels, and in PBEsol unless another came close there, so a higher one may be the true one. Only the nearest neighbours are listed, so longer bonds may be left out.", "The remaining notes are on the crystal's structure and ground state.", "r²SCAN puts Cu's and Ag's filled d levels too high, so such a compound's gap is typically 0.8 to 1.5 eV too narrow, and can close."], "caution": "Some of these results are doubtful; see the notes after them.", "values": {"host_band_gap_eV": 1.36, "stable_charges": [2, 1, 0], "transition_levels": [{"charges": "+2/+1", "above_valence_band_eV": 0.48, "below_conduction_band_eV": 0.88}, {"charges": "+1/0", "above_valence_band_eV": 0.78, "below_conduction_band_eV": 0.58}]}, "structure": {"cell": {"a": 5.116, "c": 8.756}, "sites": [["Ag", "2a", 0, 0, 0], ["Cd", "4d", 0, 0.5, 0.25], ["Al", "2b", 0, 0, 0.5], ["O", "8i", 0.2011, 0.2011, 0.3854]], "relaxed_in": "r²SCAN", "starting_structure": "a calculated one from the Alexandria database"}, "ground_state": {"method": "r²SCAN", "program": "our DFT code", "energy_above_hull_meV_per_atom": 93, "magnetic_order": "none"}, "notes_on_the_results": {"notes": ["As the Fermi level rises through the gap, the defect's charge goes from +2 to +1, then 0. (+2/+1) lies 0.48 eV above the valence-band top and 0.88 eV below the conduction-band bottom. (+1/0) lies 0.78 eV above the valence-band top and 0.58 eV below the conduction-band bottom. No negative state was found to be stable in the gap.", "Counting from the valence-band top, the study from r²SCAN's energies, in the same gap, has (+2/+1) at 0.49 eV; (+1/0) at 1.05 eV.", "At a charge of 0, with one unpaired electron and 95% of the atoms' spin on two O, one O atom nearby moves 1.0 Å, and then has 1 O at 1.36 Å, while one other O atom moves 1.0 Å. At a charge of +1, with two unpaired electrons and 78% of the atoms' spin on four O and one Ag, one O atom nearby moves 1.0 Å, and then has 1 O at 1.34 Å, while one other O atom moves 1.0 Å. At a charge of +2, with one unpaired electron and 86% of the atoms' spin on four O and two Ag, one O atom nearby moves 1.0 Å, and then has 1 O at 1.34 Å, while one other O atom moves 1.0 Å.", "At a charge of 0, HSE06 leaves a force of 2.3 eV/Å, net of any in the perfect cell, on an atom, so that state might gain up to some tenths of an eV by relaxing.", "In the study in r²SCAN, the last hole at a charge of +2 is bound hardly more deeply, if at all, than one that traps itself in the perfect crystal, which gains 0.47 eV with its self-interaction avoided. So it may belong or pass to the host, and that charge may not be stable."], "on_the_method": {"known_error": "This sort of defect wasn't checked systematically, but donors' levels deeper than 0.1 eV were 0.3 eV from measured ones on average, and anion vacancies' 0.5 eV."}}, "run_times": {"this_property": ["Our DFT code, r²SCAN single point (8 atoms, 75 k-points): 6 s on 4 vCPUs (AMD EPYC).", "Our DFT code, HSE06 single point with band energies (8 atoms, 147 k-points, bands at 2 k-points): 8.9 min on 16 vCPUs (AMD EPYC).", "Our DFT code, r²SCAN single point with band energies (8 atoms, 6×6×6 k-mesh, bands at 4 k-points): 7 s on 4 vCPUs (AMD EPYC).", "Our DFT code, r²SCAN DFPT Γ-point phonons, permittivity and Born charges with their ground state (8 atoms, 300 k-points, 9×9×9 k-mesh for the density and further k-points of its own for the field's response): 67 s on 16 vCPUs (AMD EPYC).", "Our DFT code, r²SCAN DFPT Γ-point phonons with their ground state (8 atoms, 12×12×12 k-mesh): 79 s on 16 vCPUs (AMD EPYC).", "pydefect, finite-size charge corrections, 63 runs: 2 to 3 s each on 4 vCPUs (AMD EPYC), summing to 2.6 min.", "Its runs, timed or not, include those on the perfect crystal, and the semilocal search for the defect's structures."]}}